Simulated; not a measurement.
{"material": "amorphous Hf₀.₈B₀.₂O₁.₁₆N₀.₅ on GaN", "family": "amorphous insulators on GaN and silicon carbide", "design": {"channel": "GaN", "host": "Hf", "guest": "B", "share": 0.2, "nitrogen": 0.3}, "what": "one periodic stack of amorphous Hf₀.₈B₀.₂O₁.₁₆N₀.₅ and GaN(0001), with two interfaces", "formula": "Ga120Hf36B9H18N145O57", "method": "Quenched from the melt with the learned potential PET-MAD, and partly relaxed in r²SCAN with the channel's inner planes held. The barriers use this stack's line-up, HSE06 edges for the channel, and dielectric-dependent PBE0 edges for the vibrating glass. The channel is two mirrored halves, whose backs are capped with hydrogen and face each other across a gap.", "check_against_measurements": {"summary": "Barriers for holes were compared with 18 photoemission values from three groups, mostly of simple oxides on GaN. A change of insulator within one group's values was 0.63 eV off, against 1.03 eV for predicting no change, but among the metal oxides alone it was hardly better than predicting no change. Barriers for electrons failed the same check (1.6 eV off, no better than no change), and oxynitrides, the interface's own dipole and the other properties are unchecked.", "properties": {"barrier for holes": {"bar": "missed, with an error in a change of 0.63 eV, where 0.5 was allowed and predicting no change gives 1.03", "least_change_taken_as_resolved": "0.65 eV"}}, "failed": {"barrier for electrons": "an error in a change of 1.63 eV, against a bar of 0.50 and 1.60 for predicting no change"}}, "known_limit": "Against 12 measured cases on GaN and SiC, ten of this method's conduction edges were within about 0.8 eV, as often high as low. MgO's was about 3 eV too low, and that of an oxide of Al and Ti 1.5 eV too high. So a change in the barrier for electrons between insulators was no better than predicting none.", "caveats": ["By our own rule, a cell is partly crystallised if its cations' strongest Bragg peak is over half a perfect crystal's. Glassy ones have 0.15 to 0.4 of it, and some lie between.", "The hybrid's gaps of these glasses can miss those of real films by about 2 eV either way. Silica's is 9.9 eV against a measured 8.9 (Afanas'ev and Stesmans, 2000), and MgO's barriers on GaN are 2.3 eV for holes and 0.1 for electrons, against a measured 1.2 and 2.8 (Supardan and colleagues, 2019)."], "against_photoemission": "This very pair wasn't compared. In the check's HfO₂ on GaN, the barrier for holes is 0.31 eV above the median of 2 series of measurements (whose values span 1.3 eV). Nitrogen moves the valence edge, and this design may miss by another amount.", "quench_ps": 13.8, "partly_crystallised": false, "strongest_bragg_peak_of_the_cations": 0.212, "barriers_ev": {"electrons": 1.423, "holes": -0.005}, "r2scan_gap_at_one_k_point_ev": 1.668, "largest_force_left_ev_angstrom": 0.057, "structure_from_learned_potential": {"lattice_angstrom": [[9.567, 5.524, 0.0], [-9.567, 5.524, 0.0], [0.0, 0.0, 45.84]], "sites_fractional": [["Ga", 0.0009, 0.4996, 0.6119], ["Ga", 0.1661, 0.8295, 0.6117], ["Ga", 0.9971, 0.9981, 0.6114], ["Ga", 0.1558, 0.3325, 0.6148], ["Ga", 0.3318, 0.6628, 0.6112], ["Ga", 0.3352, 0.1668, 0.6138], ["Ga", 0.4926, 0.4898, 0.6087], ["Ga", 0.6681, 0.8213, 0.6147], ["Ga", 0.5005, 0.9984, 0.6054], ["Ga", 0.6654, 0.3349, 0.6125], ["Ga", 0.8335, 0.6656, 0.6091], ["Ga", 0.8252, 0.1541, 0.6117], ["N", 0.1679, 0.666, 0.5975], ["N", 0.3314, 0.9967, 0.5984], ["N", 0.1663, 0.1682, 0.6007], ["N", 0.3233, 0.4945, 0.5975], ["N", 0.5037, 0.8306, 0.5997], ["N", 0.499, 0.3256, 0.5964], ["N", 0.6633, 0.6592, 0.5968], ["N", 0.8286, 0.9891, 0.5973], ["N", 0.6648, 0.1679, 0.5981], ["N", 0.8339, 0.4985, 0.5981], ["N", 0.0023, 0.8333, 0.5977], ["N", 0.9893, 0.3261, 0.5979], ["Ga", 0.1666, 0.6664, 0.5551], ["Ga", 0.3317, 0.0001, 0.5549], ["Ga", 0.1671, 0.168, 0.5566], ["Ga", 0.3309, 0.4984, 0.5552], ["Ga", 0.5012, 0.8313, 0.5552], ["Ga", 0.5001, 0.3319, 0.5548], ["Ga", 0.6663, 0.6663, 0.5548], ["Ga", 0.8326, 0.9982, 0.5553], ["Ga", 0.6684, 0.169, 0.5548], ["Ga", 0.8335, 0.4994, 0.5553], ["Ga", 0.0005, 0.8338, 0.555], ["Ga", 0.9992, 0.3324, 0.5556], ["N", 0.0, 0.5, 0.5415], ["N", 0.1667, 0.8333, 0.5415], ["N", 0.0, 0.0, 0.5415], ["N", 0.1667, 0.3333, 0.5415], ["N", 0.3333, 0.6667, 0.5415], ["N", 0.3333, 0.1667, 0.5415], ["N", 0.5, 0.5, 0.5415], ["N", 0.6667, 0.8333, 0.5415], ["N", 0.5, 0.0, 0.5415], ["N", 0.6667, 0.3333, 0.5415], ["N", 0.8333, 0.6667, 0.5415], ["N", 0.8333, 0.1667, 0.5415], ["Ga", 0.0, 0.5, 0.4988], ["Ga", 0.1667, 0.8333, 0.4988], ["Ga", 0.0, 0.0, 0.4988], ["Ga", 0.1667, 0.3333, 0.4988], ["Ga", 0.3333, 0.6667, 0.4988], ["Ga", 0.3333, 0.1667, 0.4988], ["Ga", 0.5, 0.5, 0.4988], ["Ga", 0.6667, 0.8333, 0.4988], ["Ga", 0.5, 0.0, 0.4988], ["Ga", 0.6667, 0.3333, 0.4988], ["Ga", 0.8333, 0.6667, 0.4988], ["Ga", 0.8333, 0.1667, 0.4988], ["N", 0.1667, 0.6667, 0.4848], ["N", 0.3333, 1.0, 0.4848], ["N", 0.1667, 0.1667, 0.4848], ["N", 0.3333, 0.5, 0.4848], ["N", 0.5, 0.8333, 0.4848], ["N", 0.5, 0.3333, 0.4848], ["N", 0.6667, 0.6667, 0.4848], ["N", 0.8333, 1.0, 0.4848], ["N", 0.6667, 0.1667, 0.4848], ["N", 0.8333, 0.5, 0.4848], ["N", 0.0, 0.8333, 0.4848], ["N", 1.0, 0.3333, 0.4848], ["Ga", 0.1667, 0.6667, 0.4421], ["Ga", 0.3333, 1.0, 0.4421], ["Ga", 0.1667, 0.1667, 0.4421], ["Ga", 0.3333, 0.5, 0.4421], ["Ga", 0.5, 0.8333, 0.4421], ["Ga", 0.5, 0.3333, 0.4421], ["Ga", 0.6667, 0.6667, 0.4421], ["Ga", 0.8333, 1.0, 0.4421], ["Ga", 0.6667, 0.1667, 0.4421], ["Ga", 0.8333, 0.5, 0.4421], ["Ga", 0.0, 0.8333, 0.4421], ["Ga", 1.0, 0.3333, 0.4421], ["N", 0.0, 0.5, 0.4281], ["N", 0.1667, 0.8333, 0.4281], ["N", 0.0, 0.0, 0.4281], ["N", 0.1667, 0.3333, 0.4281], ["N", 0.3333, 0.6667, 0.4281], ["N", 0.3333, 0.1667, 0.4281], ["N", 0.5, 0.5, 0.4281], ["N", 0.6667, 0.8333, 0.4281], ["N", 0.5, 0.0, 0.4281], ["N", 0.6667, 0.3333, 0.4281], ["N", 0.8333, 0.6667, 0.4281], ["N", 0.8333, 0.1667, 0.4281], ["Ga", 0.0, 0.5, 0.3855], ["Ga", 0.1667, 0.8333, 0.3855], ["Ga", 0.0, 0.0, 0.3855], ["Ga", 0.1667, 0.3333, 0.3855], ["Ga", 0.3333, 0.6667, 0.3855], ["Ga", 0.3333, 0.1667, 0.3855], ["Ga", 0.5, 0.5, 0.3855], ["Ga", 0.6667, 0.8333, 0.3855], ["Ga", 0.5, 0.0, 0.3855], ["Ga", 0.6667, 0.3333, 0.3855], ["Ga", 0.8333, 0.6667, 0.3855], ["Ga", 0.8333, 0.1667, 0.3855], ["N", 0.1667, 0.6667, 0.3715], ["N", 0.3333, 1.0, 0.3715], ["N", 0.1667, 0.1667, 0.3715], ["N", 0.3333, 0.5, 0.3715], ["N", 0.5, 0.8333, 0.3715], ["N", 0.5, 0.3333, 0.3715], ["N", 0.6667, 0.6667, 0.3715], ["N", 0.8333, 1.0, 0.3715], ["N", 0.6667, 0.1667, 0.3715], ["N", 0.8333, 0.5, 0.3715], ["N", 0.0, 0.8333, 0.3715], ["N", 1.0, 0.3333, 0.3715], ["H", 0.3333, 1.0, 0.3492], ["H", 0.1667, 0.1667, 0.3492], ["H", 0.3333, 0.5, 0.3492], ["H", 0.5, 0.8333, 0.3492], ["H", 0.6667, 0.6667, 0.3492], ["H", 0.6667, 0.1667, 0.3492], ["H", 0.8333, 0.5, 0.3492], ["H", 0.0, 0.8333, 0.3492], ["H", 1.0, 0.3333, 0.3492], ["Ga", 0.9996, 0.5059, 0.0024], ["Ga", 0.1678, 0.8322, 0.9997], ["Ga", 0.9973, 0.0009, 0.9989], ["Ga", 0.1597, 0.3297, 1.0], ["Ga", 0.3338, 0.6676, 0.0018], ["Ga", 0.331, 0.166, 0.9992], ["Ga", 0.4981, 0.4983, 0.0016], ["Ga", 0.6655, 0.8356, 0.0034], ["Ga", 0.4999, 0.0019, 0.9979], ["Ga", 0.6652, 0.3352, 0.9984], ["Ga", 0.8299, 0.6669, 0.999], ["Ga", 0.8339, 0.1747, 0.0008], ["N", 0.1692, 0.6681, 0.0152], ["N", 0.3337, 0.0001, 0.0136], ["N", 0.163, 0.1641, 0.0135], ["N", 0.3297, 0.4978, 0.0141], ["N", 0.4983, 0.8364, 0.0145], ["N", 0.4986, 0.332, 0.0142], ["N", 0.6654, 0.6666, 0.0142], ["N", 0.8342, 0.0054, 0.0139], ["N", 0.6638, 0.168, 0.0134], ["N", 0.829, 0.502, 0.0141], ["N", 0.9973, 0.8337, 0.0123], ["N", 0.9992, 0.3385, 0.0149], ["Ga", 0.1672, 0.6672, 0.0574], ["Ga", 0.3339, 0.0002, 0.0561], ["Ga", 0.1666, 0.1661, 0.0563], ["Ga", 0.3326, 0.4994, 0.0568], ["Ga", 0.4993, 0.8344, 0.0571], ["Ga", 0.5, 0.3324, 0.0566], ["Ga", 0.6669, 0.666, 0.0571], ["Ga", 0.8346, 0.0016, 0.0568], ["Ga", 0.6657, 0.1667, 0.0562], ["Ga", 0.8319, 0.4999, 0.0567], ["Ga", 0.9997, 0.8335, 0.056], ["Ga", 0.0002, 0.3341, 0.0572], ["N", 0.0, 0.5, 0.0706], ["N", 0.1667, 0.8333, 0.0706], ["N", 0.0, 0.0, 0.0706], ["N", 0.1667, 0.3333, 0.0706], ["N", 0.3333, 0.6667, 0.0706], ["N", 0.3333, 0.1667, 0.0706], ["N", 0.5, 0.5, 0.0706], ["N", 0.6667, 0.8333, 0.0706], ["N", 0.5, 0.0, 0.0706], ["N", 0.6667, 0.3333, 0.0706], ["N", 0.8333, 0.6667, 0.0706], ["N", 0.8333, 0.1667, 0.0706], ["Ga", 0.0, 0.5, 0.1133], ["Ga", 0.1667, 0.8333, 0.1133], ["Ga", 0.0, 0.0, 0.1133], ["Ga", 0.1667, 0.3333, 0.1133], ["Ga", 0.3333, 0.6667, 0.1133], ["Ga", 0.3333, 0.1667, 0.1133], ["Ga", 0.5, 0.5, 0.1133], ["Ga", 0.6667, 0.8333, 0.1133], ["Ga", 0.5, 0.0, 0.1133], ["Ga", 0.6667, 0.3333, 0.1133], ["Ga", 0.8333, 0.6667, 0.1133], ["Ga", 0.8333, 0.1667, 0.1133], ["N", 0.1667, 0.6667, 0.1273], ["N", 0.3333, 1.0, 0.1273], ["N", 0.1667, 0.1667, 0.1273], ["N", 0.3333, 0.5, 0.1273], ["N", 0.5, 0.8333, 0.1273], ["N", 0.5, 0.3333, 0.1273], ["N", 0.6667, 0.6667, 0.1273], ["N", 0.8333, 1.0, 0.1273], ["N", 0.6667, 0.1667, 0.1273], ["N", 0.8333, 0.5, 0.1273], ["N", 0.0, 0.8333, 0.1273], ["N", 1.0, 0.3333, 0.1273], ["Ga", 0.1667, 0.6667, 0.17], ["Ga", 0.3333, 1.0, 0.17], ["Ga", 0.1667, 0.1667, 0.17], ["Ga", 0.3333, 0.5, 0.17], ["Ga", 0.5, 0.8333, 0.17], ["Ga", 0.5, 0.3333, 0.17], ["Ga", 0.6667, 0.6667, 0.17], ["Ga", 0.8333, 1.0, 0.17], ["Ga", 0.6667, 0.1667, 0.17], ["Ga", 0.8333, 0.5, 0.17], ["Ga", 0.0, 0.8333, 0.17], ["Ga", 1.0, 0.3333, 0.17], ["N", 0.0, 0.5, 0.1839], ["N", 0.1667, 0.8333, 0.1839], ["N", 0.0, 0.0, 0.1839], ["N", 0.1667, 0.3333, 0.1839], ["N", 0.3333, 0.6667, 0.1839], ["N", 0.3333, 0.1667, 0.1839], ["N", 0.5, 0.5, 0.1839], ["N", 0.6667, 0.8333, 0.1839], ["N", 0.5, 0.0, 0.1839], ["N", 0.6667, 0.3333, 0.1839], ["N", 0.8333, 0.6667, 0.1839], ["N", 0.8333, 0.1667, 0.1839], ["Ga", 0.0, 0.5, 0.2266], ["Ga", 0.1667, 0.8333, 0.2266], ["Ga", 0.0, 0.0, 0.2266], ["Ga", 0.1667, 0.3333, 0.2266], ["Ga", 0.3333, 0.6667, 0.2266], ["Ga", 0.3333, 0.1667, 0.2266], ["Ga", 0.5, 0.5, 0.2266], ["Ga", 0.6667, 0.8333, 0.2266], ["Ga", 0.5, 0.0, 0.2266], ["Ga", 0.6667, 0.3333, 0.2266], ["Ga", 0.8333, 0.6667, 0.2266], ["Ga", 0.8333, 0.1667, 0.2266], ["N", 0.1667, 0.6667, 0.2406], ["N", 0.3333, 1.0, 0.2406], ["N", 0.1667, 0.1667, 0.2406], ["N", 0.3333, 0.5, 0.2406], ["N", 0.5, 0.8333, 0.2406], ["N", 0.5, 0.3333, 0.2406], ["N", 0.6667, 0.6667, 0.2406], ["N", 0.8333, 1.0, 0.2406], ["N", 0.6667, 0.1667, 0.2406], ["N", 0.8333, 0.5, 0.2406], ["N", 0.0, 0.8333, 0.2406], ["N", 1.0, 0.3333, 0.2406], ["H", 0.3333, 1.0, 0.2628], ["H", 0.1667, 0.1667, 0.2628], ["H", 0.3333, 0.5, 0.2628], ["H", 0.5, 0.8333, 0.2628], ["H", 0.6667, 0.6667, 0.2628], ["H", 0.6667, 0.1667, 0.2628], ["H", 0.8333, 0.5, 0.2628], ["H", 0.0, 0.8333, 0.2628], ["H", 1.0, 0.3333, 0.2628], ["O", 0.9851, 0.9677, 0.8379], ["O", 0.6477, 0.4991, 0.7532], ["N", 0.6123, 0.7542, 0.906], ["O", 0.1985, 0.4897, 0.9059], ["O", 0.9447, 0.1242, 0.7002], ["O", 0.2605, 0.0942, 0.8441], ["Hf", 0.1084, 0.2812, 0.7877], ["Hf", 0.6222, 0.6258, 0.8744], ["O", 0.5161, 0.3003, 0.8596], ["O", 0.8392, 0.0728, 0.8479], ["O", 0.5373, 0.5598, 0.8022], ["N", 0.4488, 0.0799, 0.8225], ["Hf", 0.4216, 0.0957, 0.872], ["Hf", 0.486, 0.3232, 0.9367], ["N", 0.2202, 0.2758, 0.7501], ["Hf", 0.9836, 0.1634, 0.9336], ["O", 0.6145, 0.9557, 0.8072], ["Hf", 0.3929, 0.8885, 0.8002], ["N", 0.5206, 0.9669, 0.8773], ["O", 0.2398, 0.4972, 0.774], ["N", 0.1408, 0.3176, 0.9589], ["O", 0.5149, 0.1809, 0.9114], ["O", 0.8421, 0.6736, 0.6514], ["Hf", 0.1363, 0.6162, 0.8846], ["O", 0.6948, 0.8363, 0.7565], ["O", 0.8065, 0.7569, 0.7966], ["O", 0.6752, 0.0014, 0.7101], ["N", 0.3379, 0.1601, 0.958], ["O", 0.9984, 0.557, 0.9635], ["O", 0.703, 0.5216, 0.8999], ["Hf", 0.4582, 0.596, 0.6743], ["Hf", 0.7974, 0.9699, 0.6768], ["Hf", 0.4837, 0.3289, 0.6753], ["Hf", 0.8205, 0.2001, 0.724], ["N", 0.9727, 0.3464, 0.8017], ["B", 0.0141, 0.3823, 0.6646], ["O", 0.8586, 0.842, 0.7026], ["O", 0.8964, 0.6971, 0.746], ["B", 0.0121, 0.7166, 0.7313], ["O", 0.0875, 0.3256, 0.6532], ["N", 0.0876, 0.1834, 0.8928], ["Hf", 0.0405, 0.5251, 0.821], ["O", 0.6579, 0.7808, 0.8463], ["Hf", 0.6871, 0.1705, 0.9331], ["Hf", 0.4436, 0.379, 0.826], ["O", 0.1326, 0.7967, 0.7477], ["Hf", 0.5338, 0.8437, 0.7385], ["O", 0.2144, 0.5358, 0.7052], ["B", 0.295, 0.0341, 0.8215], ["O", 0.9007, 0.8646, 0.8961], ["N", 0.2439, 0.9906, 0.8966], ["Hf", 0.6301, 0.778, 0.8004], ["Hf", 0.7992, 0.8246, 0.934], ["O", 0.3789, 0.4007, 0.7001], ["Hf", 0.7075, 0.678, 0.7283], ["N", 0.7704, 0.0435, 0.9161], ["Hf", 0.728, 0.5485, 0.7967], ["Hf", 0.1896, 0.6718, 0.6801], ["O", 0.9617, 0.9962, 0.9563], ["Hf", 0.0245, 0.8574, 0.6772], ["O", 0.031, 0.979, 0.7624], ["N", 0.2139, 0.9205, 0.8034], ["O", 0.9332, 0.6065, 0.7979], ["O", 0.2261, 0.6735, 0.8014], ["B", 0.9207, 0.0393, 0.8306], ["O", 0.9188, 0.3363, 0.6878], ["O", 0.6602, 0.829, 0.9631], ["Hf", 0.3079, 0.9687, 0.7267], ["Hf", 0.0179, 0.8257, 0.7849], ["N", 0.4392, 0.7347, 0.7786], ["B", 0.0821, 0.6838, 0.9468], ["O", 0.9673, 0.9706, 0.6518], ["O", 0.4275, 0.953, 0.7582], ["N", 0.6618, 0.7538, 0.6566], ["N", 0.012, 0.6752, 0.7014], ["O", 0.3425, 0.7744, 0.907], ["Hf", 0.6011, 0.2901, 0.7503], ["N", 0.0357, 0.6518, 0.9171], ["O", 0.8142, 0.672, 0.9559], ["Hf", 0.8334, 0.5143, 0.9325], ["O", 0.7979, 0.3427, 0.9048], ["Hf", 0.3119, 0.4727, 0.7324], ["O", 0.2383, 0.3098, 0.8229], ["N", 0.674, 0.3456, 0.9566], ["N", 0.509, 0.9973, 0.9544], ["O", 0.1577, 0.8187, 0.6526], ["O", 0.3408, 0.6665, 0.6526], ["Hf", 0.3058, 0.4726, 0.9412], ["B", 0.7232, 0.6652, 0.6655], ["Hf", 0.7861, 0.1647, 0.8004], ["O", 0.4327, 0.4995, 0.8593], ["O", 0.3453, 0.8447, 0.7034], ["N", 0.6749, 0.5656, 0.6894], ["O", 0.9303, 0.0867, 0.8022], ["B", 0.301, 0.6292, 0.7849], ["O", 0.6987, 0.254, 0.8296], ["B", 0.5669, 0.2178, 0.8167], ["O", 0.6739, 0.3566, 0.6537], ["Hf", 0.7508, 0.4093, 0.8665], ["O", 0.7452, 0.3562, 0.7168], ["N", 0.5594, 0.3169, 0.797], ["Hf", 0.2265, 0.3757, 0.8746], ["Hf", 0.068, 0.1077, 0.7309], ["O", 0.6979, 0.5374, 0.8412], ["O", 0.7603, 0.0737, 0.6475], ["N", 0.7048, 0.1896, 0.7623], ["Hf", 0.0833, 0.0082, 0.8779], ["O", 0.3706, 0.3848, 0.9099], ["N", 0.5042, 0.6653, 0.7191], ["Hf", 0.5111, 0.8253, 0.9366], ["O", 0.9533, 0.1943, 0.7524], ["O", 0.8486, 0.2089, 0.9606], ["B", 0.3874, 0.8405, 0.88], ["O", 0.1564, 0.001, 0.7059], ["Hf", 0.8364, 0.4802, 0.6817], ["Hf", 0.6932, 0.945, 0.8772], ["O", 0.1611, 0.4876, 0.8517], ["N", 0.4579, 0.4529, 0.6477], ["O", 0.4495, 0.1766, 0.7214], ["N", 0.952, 0.5374, 0.8589], ["N", 0.1716, 0.816, 0.9591], ["O", 0.4796, 0.4792, 0.961], ["N", 0.0168, 0.5103, 0.6535], ["Hf", 0.3171, 0.9896, 0.9375], ["O", 0.365, 0.16, 0.6528], ["O", 0.3603, 0.6641, 0.96], ["O", 0.2901, 0.7831, 0.8582]]}, "structure_after_r2scan": {"lattice_angstrom": [[9.567, 5.524, 0.0], [-9.567, 5.524, 0.0], [0.0, 0.0, 45.84]], "sites_fractional": [["Ga", 0.0031, 0.5005, 0.6122], ["Ga", 0.1678, 0.8309, 0.6115], ["Ga", 0.9995, 0.9998, 0.6116], ["Ga", 0.1591, 0.3343, 0.6152], ["Ga", 0.3341, 0.665, 0.6108], ["Ga", 0.3384, 0.1684, 0.6144], ["Ga", 0.4939, 0.4912, 0.6097], ["Ga", 0.6697, 0.8215, 0.6154], ["Ga", 0.5028, 0.0, 0.6064], ["Ga", 0.6681, 0.3369, 0.6129], ["Ga", 0.8356, 0.6669, 0.6096], ["Ga", 0.8274, 0.1555, 0.6121], ["N", 0.1696, 0.6672, 0.5973], ["N", 0.3339, 0.9983, 0.5984], ["N", 0.1692, 0.1699, 0.6007], ["N", 0.3254, 0.4961, 0.5975], ["N", 0.5065, 0.8328, 0.5993], ["N", 0.5014, 0.3278, 0.5968], ["N", 0.6652, 0.6599, 0.5971], ["N", 0.8302, 0.9901, 0.5976], ["N", 0.6669, 0.1693, 0.5982], ["N", 0.8362, 0.5002, 0.598], ["N", 0.0037, 0.8347, 0.5976], ["N", 0.9919, 0.3269, 0.5981], ["Ga", 0.1667, 0.6665, 0.5552], ["Ga", 0.3322, 0.0004, 0.5552], ["Ga", 0.1675, 0.1684, 0.5569], ["Ga", 0.3311, 0.4984, 0.5554], ["Ga", 0.5017, 0.832, 0.5554], ["Ga", 0.5004, 0.3323, 0.5552], ["Ga", 0.6664, 0.6663, 0.5552], ["Ga", 0.8326, 0.9981, 0.5556], ["Ga", 0.6684, 0.1691, 0.5551], ["Ga", 0.8337, 0.4997, 0.5555], ["Ga", 0.0005, 0.834, 0.5552], ["Ga", 0.9994, 0.3325, 0.556], ["N", 0.0, 0.5, 0.5415], ["N", 0.1667, 0.8333, 0.5415], ["N", 0.0, 0.0, 0.5415], ["N", 0.1667, 0.3333, 0.5415], ["N", 0.3333, 0.6667, 0.5415], ["N", 0.3333, 0.1667, 0.5415], ["N", 0.5, 0.5, 0.5415], ["N", 0.6667, 0.8333, 0.5415], ["N", 0.5, 0.0, 0.5415], ["N", 0.6667, 0.3333, 0.5415], ["N", 0.8333, 0.6667, 0.5415], ["N", 0.8333, 0.1667, 0.5415], ["Ga", 0.0, 0.5, 0.4988], ["Ga", 0.1667, 0.8333, 0.4988], ["Ga", 0.0, 0.0, 0.4988], ["Ga", 0.1667, 0.3333, 0.4988], ["Ga", 0.3333, 0.6667, 0.4988], ["Ga", 0.3333, 0.1667, 0.4988], ["Ga", 0.5, 0.5, 0.4988], ["Ga", 0.6667, 0.8333, 0.4988], ["Ga", 0.5, 0.0, 0.4988], ["Ga", 0.6667, 0.3333, 0.4988], ["Ga", 0.8333, 0.6667, 0.4988], ["Ga", 0.8333, 0.1667, 0.4988], ["N", 0.1667, 0.6667, 0.4848], ["N", 0.3333, 1.0, 0.4848], ["N", 0.1667, 0.1667, 0.4848], ["N", 0.3333, 0.5, 0.4848], ["N", 0.5, 0.8333, 0.4848], ["N", 0.5, 0.3333, 0.4848], ["N", 0.6667, 0.6667, 0.4848], ["N", 0.8333, 1.0, 0.4848], ["N", 0.6667, 0.1667, 0.4848], ["N", 0.8333, 0.5, 0.4848], ["N", 0.0, 0.8333, 0.4848], ["N", 1.0, 0.3333, 0.4848], ["Ga", 0.1667, 0.6667, 0.4421], ["Ga", 0.3333, 1.0, 0.4421], ["Ga", 0.1667, 0.1667, 0.4421], ["Ga", 0.3333, 0.5, 0.4421], ["Ga", 0.5, 0.8333, 0.4421], ["Ga", 0.5, 0.3333, 0.4421], ["Ga", 0.6667, 0.6667, 0.4421], ["Ga", 0.8333, 1.0, 0.4421], ["Ga", 0.6667, 0.1667, 0.4421], ["Ga", 0.8333, 0.5, 0.4421], ["Ga", 0.0, 0.8333, 0.4421], ["Ga", 1.0, 0.3333, 0.4421], ["N", 0.0, 0.5, 0.4281], ["N", 0.1667, 0.8333, 0.4281], ["N", 0.0, 0.0, 0.4281], ["N", 0.1667, 0.3333, 0.4281], ["N", 0.3333, 0.6667, 0.4281], ["N", 0.3333, 0.1667, 0.4281], ["N", 0.5, 0.5, 0.4281], ["N", 0.6667, 0.8333, 0.4281], ["N", 0.5, 0.0, 0.4281], ["N", 0.6667, 0.3333, 0.4281], ["N", 0.8333, 0.6667, 0.4281], ["N", 0.8333, 0.1667, 0.4281], ["Ga", 0.0, 0.5, 0.3855], ["Ga", 0.1667, 0.8333, 0.3855], ["Ga", 0.0, 0.0, 0.3855], ["Ga", 0.1667, 0.3333, 0.3855], ["Ga", 0.3333, 0.6667, 0.3855], ["Ga", 0.3333, 0.1667, 0.3855], ["Ga", 0.5, 0.5, 0.3855], ["Ga", 0.6667, 0.8333, 0.3855], ["Ga", 0.5, 0.0, 0.3855], ["Ga", 0.6667, 0.3333, 0.3855], ["Ga", 0.8333, 0.6667, 0.3855], ["Ga", 0.8333, 0.1667, 0.3855], ["N", 0.1667, 0.6667, 0.3715], ["N", 0.3333, 1.0, 0.3715], ["N", 0.1667, 0.1667, 0.3715], ["N", 0.3333, 0.5, 0.3715], ["N", 0.5, 0.8333, 0.3715], ["N", 0.5, 0.3333, 0.3715], ["N", 0.6667, 0.6667, 0.3715], ["N", 0.8333, 1.0, 0.3715], ["N", 0.6667, 0.1667, 0.3715], ["N", 0.8333, 0.5, 0.3715], ["N", 0.0, 0.8333, 0.3715], ["N", 1.0, 0.3333, 0.3715], ["H", 0.3333, 1.0, 0.3492], ["H", 0.1667, 0.1667, 0.3492], ["H", 0.3333, 0.5, 0.3492], ["H", 0.5, 0.8333, 0.3492], ["H", 0.6667, 0.6667, 0.3492], ["H", 0.6667, 0.1667, 0.3492], ["H", 0.8333, 0.5, 0.3492], ["H", 0.0, 0.8333, 0.3492], ["H", 1.0, 0.3333, 0.3492], ["Ga", 0.0014, 0.5071, 0.0022], ["Ga", 0.1693, 0.8338, 1.0], ["Ga", 0.9991, 0.0031, 0.9988], ["Ga", 0.1619, 0.3317, 0.0001], ["Ga", 0.336, 0.669, 0.0016], ["Ga", 0.3334, 0.1679, 0.9993], ["Ga", 0.4994, 0.4995, 0.0015], ["Ga", 0.6674, 0.8365, 0.0032], ["Ga", 0.5025, 0.0033, 0.9978], ["Ga", 0.6673, 0.337, 0.9981], ["Ga", 0.8319, 0.6683, 0.9989], ["Ga", 0.8359, 0.1765, 0.0005], ["N", 0.1712, 0.6692, 0.0153], ["N", 0.336, 0.0016, 0.0137], ["N", 0.1648, 0.1654, 0.0137], ["N", 0.3319, 0.4997, 0.0143], ["N", 0.5005, 0.8375, 0.0145], ["N", 0.5006, 0.3339, 0.0144], ["N", 0.667, 0.6676, 0.0142], ["N", 0.8357, 0.007, 0.0138], ["N", 0.6661, 0.1696, 0.0134], ["N", 0.8314, 0.5039, 0.0142], ["N", 0.9987, 0.8357, 0.0126], ["N", 0.0007, 0.3399, 0.015], ["Ga", 0.1674, 0.6672, 0.0572], ["Ga", 0.3344, 0.0004, 0.056], ["Ga", 0.1667, 0.1662, 0.0563], ["Ga", 0.3328, 0.4996, 0.0567], ["Ga", 0.4994, 0.8346, 0.0569], ["Ga", 0.5003, 0.3327, 0.0564], ["Ga", 0.667, 0.666, 0.0568], ["Ga", 0.8347, 0.0019, 0.0566], ["Ga", 0.6659, 0.167, 0.056], ["Ga", 0.832, 0.5001, 0.0565], ["Ga", 0.9997, 0.8337, 0.0559], ["Ga", 0.0003, 0.3343, 0.057], ["N", 0.0, 0.5, 0.0706], ["N", 0.1667, 0.8333, 0.0706], ["N", 0.0, 0.0, 0.0706], ["N", 0.1667, 0.3333, 0.0706], ["N", 0.3333, 0.6667, 0.0706], ["N", 0.3333, 0.1667, 0.0706], ["N", 0.5, 0.5, 0.0706], ["N", 0.6667, 0.8333, 0.0706], ["N", 0.5, 0.0, 0.0706], ["N", 0.6667, 0.3333, 0.0706], ["N", 0.8333, 0.6667, 0.0706], ["N", 0.8333, 0.1667, 0.0706], ["Ga", 0.0, 0.5, 0.1133], ["Ga", 0.1667, 0.8333, 0.1133], ["Ga", 0.0, 0.0, 0.1133], ["Ga", 0.1667, 0.3333, 0.1133], ["Ga", 0.3333, 0.6667, 0.1133], ["Ga", 0.3333, 0.1667, 0.1133], ["Ga", 0.5, 0.5, 0.1133], ["Ga", 0.6667, 0.8333, 0.1133], ["Ga", 0.5, 0.0, 0.1133], ["Ga", 0.6667, 0.3333, 0.1133], ["Ga", 0.8333, 0.6667, 0.1133], ["Ga", 0.8333, 0.1667, 0.1133], ["N", 0.1667, 0.6667, 0.1273], ["N", 0.3333, 1.0, 0.1273], ["N", 0.1667, 0.1667, 0.1273], ["N", 0.3333, 0.5, 0.1273], ["N", 0.5, 0.8333, 0.1273], ["N", 0.5, 0.3333, 0.1273], ["N", 0.6667, 0.6667, 0.1273], ["N", 0.8333, 1.0, 0.1273], ["N", 0.6667, 0.1667, 0.1273], ["N", 0.8333, 0.5, 0.1273], ["N", 0.0, 0.8333, 0.1273], ["N", 1.0, 0.3333, 0.1273], ["Ga", 0.1667, 0.6667, 0.17], ["Ga", 0.3333, 1.0, 0.17], ["Ga", 0.1667, 0.1667, 0.17], ["Ga", 0.3333, 0.5, 0.17], ["Ga", 0.5, 0.8333, 0.17], ["Ga", 0.5, 0.3333, 0.17], ["Ga", 0.6667, 0.6667, 0.17], ["Ga", 0.8333, 1.0, 0.17], ["Ga", 0.6667, 0.1667, 0.17], ["Ga", 0.8333, 0.5, 0.17], ["Ga", 0.0, 0.8333, 0.17], ["Ga", 1.0, 0.3333, 0.17], ["N", 0.0, 0.5, 0.1839], ["N", 0.1667, 0.8333, 0.1839], ["N", 0.0, 0.0, 0.1839], ["N", 0.1667, 0.3333, 0.1839], ["N", 0.3333, 0.6667, 0.1839], ["N", 0.3333, 0.1667, 0.1839], ["N", 0.5, 0.5, 0.1839], ["N", 0.6667, 0.8333, 0.1839], ["N", 0.5, 0.0, 0.1839], ["N", 0.6667, 0.3333, 0.1839], ["N", 0.8333, 0.6667, 0.1839], ["N", 0.8333, 0.1667, 0.1839], ["Ga", 0.0, 0.5, 0.2266], ["Ga", 0.1667, 0.8333, 0.2266], ["Ga", 0.0, 0.0, 0.2266], ["Ga", 0.1667, 0.3333, 0.2266], ["Ga", 0.3333, 0.6667, 0.2266], ["Ga", 0.3333, 0.1667, 0.2266], ["Ga", 0.5, 0.5, 0.2266], ["Ga", 0.6667, 0.8333, 0.2266], ["Ga", 0.5, 0.0, 0.2266], ["Ga", 0.6667, 0.3333, 0.2266], ["Ga", 0.8333, 0.6667, 0.2266], ["Ga", 0.8333, 0.1667, 0.2266], ["N", 0.1667, 0.6667, 0.2406], ["N", 0.3333, 1.0, 0.2406], ["N", 0.1667, 0.1667, 0.2406], ["N", 0.3333, 0.5, 0.2406], ["N", 0.5, 0.8333, 0.2406], ["N", 0.5, 0.3333, 0.2406], ["N", 0.6667, 0.6667, 0.2406], ["N", 0.8333, 1.0, 0.2406], ["N", 0.6667, 0.1667, 0.2406], ["N", 0.8333, 0.5, 0.2406], ["N", 0.0, 0.8333, 0.2406], ["N", 1.0, 0.3333, 0.2406], ["H", 0.3333, 1.0, 0.2628], ["H", 0.1667, 0.1667, 0.2628], ["H", 0.3333, 0.5, 0.2628], ["H", 0.5, 0.8333, 0.2628], ["H", 0.6667, 0.6667, 0.2628], ["H", 0.6667, 0.1667, 0.2628], ["H", 0.8333, 0.5, 0.2628], ["H", 0.0, 0.8333, 0.2628], ["H", 1.0, 0.3333, 0.2628], ["O", 0.9857, 0.9744, 0.8387], ["O", 0.6615, 0.5072, 0.7535], ["N", 0.6208, 0.761, 0.906], ["O", 0.1946, 0.4864, 0.9061], ["O", 0.9524, 0.1276, 0.7004], ["O", 0.26, 0.0877, 0.8445], ["Hf", 0.1161, 0.2884, 0.7883], ["Hf", 0.6297, 0.6321, 0.8743], ["O", 0.5167, 0.3033, 0.8594], ["O", 0.8431, 0.0837, 0.848], ["O", 0.5474, 0.5691, 0.802], ["N", 0.4551, 0.0858, 0.8224], ["Hf", 0.4244, 0.0972, 0.8719], ["Hf", 0.4866, 0.3253, 0.9362], ["N", 0.235, 0.2873, 0.7512], ["Hf", 0.988, 0.1688, 0.9332], ["O", 0.623, 0.9626, 0.8069], ["Hf", 0.4029, 0.8975, 0.7989], ["N", 0.5244, 0.9693, 0.8796], ["O", 0.2459, 0.5047, 0.7745], ["N", 0.1454, 0.3207, 0.9594], ["O", 0.5189, 0.1848, 0.9114], ["O", 0.8471, 0.6793, 0.6511], ["Hf", 0.1399, 0.62, 0.885], ["O", 0.7082, 0.8452, 0.7566], ["O", 0.817, 0.764, 0.7963], ["O", 0.6848, 0.01, 0.7102], ["N", 0.3427, 0.1627, 0.9585], ["O", 0.0009, 0.5591, 0.9637], ["O", 0.7099, 0.5286, 0.8998], ["Hf", 0.4571, 0.6005, 0.6751], ["Hf", 0.8025, 0.9758, 0.6775], ["Hf", 0.491, 0.3349, 0.676], ["Hf", 0.8316, 0.2093, 0.7246], ["N", 0.9812, 0.3548, 0.8025], ["B", 0.0242, 0.3899, 0.6652], ["O", 0.8634, 0.8453, 0.7019], ["O", 0.9094, 0.7096, 0.7454], ["B", 0.0235, 0.7252, 0.7307], ["O", 0.0959, 0.3311, 0.6536], ["N", 0.0936, 0.1873, 0.8929], ["Hf", 0.052, 0.5363, 0.8209], ["O", 0.6678, 0.7889, 0.8464], ["Hf", 0.6904, 0.1731, 0.9327], ["Hf", 0.4521, 0.3889, 0.826], ["O", 0.1449, 0.8052, 0.7469], ["Hf", 0.5492, 0.8537, 0.739], ["O", 0.2411, 0.551, 0.7034], ["B", 0.3013, 0.0376, 0.8211], ["O", 0.9112, 0.8679, 0.8971], ["N", 0.2506, 0.9978, 0.8975], ["Hf", 0.6423, 0.786, 0.8006], ["Hf", 0.8056, 0.8293, 0.9341], ["O", 0.3906, 0.4084, 0.7015], ["Hf", 0.717, 0.6832, 0.7285], ["N", 0.776, 0.0473, 0.9164], ["Hf", 0.7393, 0.556, 0.797], ["Hf", 0.1987, 0.6809, 0.6796], ["O", 0.9648, 0.0023, 0.9567], ["Hf", 0.0302, 0.8637, 0.6772], ["O", 0.0451, 0.9936, 0.7627], ["N", 0.2236, 0.9263, 0.8021], ["O", 0.9442, 0.6162, 0.7976], ["O", 0.2407, 0.6843, 0.8022], ["B", 0.9257, 0.0493, 0.8311], ["O", 0.9389, 0.3519, 0.6902], ["O", 0.6631, 0.8301, 0.9631], ["Hf", 0.3173, 0.9766, 0.7258], ["Hf", 0.028, 0.8345, 0.7839], ["N", 0.4499, 0.7406, 0.7782], ["B", 0.0856, 0.6865, 0.9471], ["O", 0.9739, 0.9769, 0.6518], ["O", 0.4384, 0.9602, 0.7568], ["N", 0.6646, 0.7579, 0.6569], ["N", 0.0201, 0.6803, 0.7011], ["O", 0.3446, 0.7706, 0.9075], ["Hf", 0.6086, 0.2959, 0.7506], ["N", 0.0399, 0.6553, 0.9176], ["O", 0.8186, 0.6765, 0.9566], ["Hf", 0.8362, 0.5173, 0.9322], ["O", 0.8023, 0.3474, 0.9048], ["Hf", 0.3277, 0.4847, 0.7338], ["O", 0.2445, 0.315, 0.8242], ["N", 0.6767, 0.3496, 0.9567], ["N", 0.5148, 0.0003, 0.9548], ["O", 0.1615, 0.823, 0.6521], ["O", 0.3476, 0.6755, 0.6515], ["Hf", 0.3067, 0.4759, 0.9408], ["B", 0.7271, 0.6697, 0.6657], ["Hf", 0.7935, 0.1748, 0.8017], ["O", 0.4396, 0.5078, 0.8594], ["O", 0.3504, 0.8548, 0.7011], ["N", 0.6827, 0.57, 0.6895], ["O", 0.937, 0.0968, 0.8027], ["B", 0.3117, 0.6376, 0.7851], ["O", 0.7037, 0.2603, 0.8307], ["B", 0.5715, 0.2242, 0.8171], ["O", 0.6803, 0.362, 0.6537], ["Hf", 0.7573, 0.4141, 0.8663], ["O", 0.7493, 0.3582, 0.7164], ["N", 0.568, 0.3247, 0.7973], ["Hf", 0.2314, 0.3804, 0.8741], ["Hf", 0.0832, 0.121, 0.7309], ["O", 0.7022, 0.542, 0.8412], ["O", 0.7661, 0.0815, 0.6483], ["N", 0.7162, 0.1994, 0.7627], ["Hf", 0.0892, 0.0118, 0.8779], ["O", 0.3751, 0.3911, 0.9097], ["N", 0.5188, 0.6754, 0.7192], ["Hf", 0.5161, 0.8284, 0.9363], ["O", 0.9682, 0.2071, 0.7523], ["O", 0.8518, 0.2145, 0.9606], ["B", 0.3896, 0.8446, 0.8811], ["O", 0.1627, 0.0068, 0.7057], ["Hf", 0.8436, 0.4851, 0.682], ["Hf", 0.6975, 0.9502, 0.877], ["O", 0.1706, 0.4988, 0.8518], ["N", 0.4571, 0.456, 0.6485], ["O", 0.457, 0.185, 0.7211], ["N", 0.9569, 0.5435, 0.8587], ["N", 0.176, 0.8191, 0.9596], ["O", 0.4791, 0.4786, 0.9613], ["N", 0.021, 0.5129, 0.6533], ["Hf", 0.3216, 0.9922, 0.9379], ["O", 0.3738, 0.1658, 0.6531], ["O", 0.366, 0.6668, 0.9604], ["O", 0.2913, 0.7961, 0.8595]]}, "definitions": "The barrier for holes is the channel's valence edge less the insulator's, and that for electrons is the insulator's conduction edge less the channel's. By our own rule, the glass's valence edge passes over one filled level for every 20 anions, which in oxides usually puts it 0.2 to 0.7 eV under the highest, and with nitrogen can put it further. Its conduction edge passes over up to as many empty levels that are spread over fewer than ten atoms.", "run_times": ["r²SCAN and HSE06 on the channel's crystal (4 atoms): 11 s on 16 vCPUs (Intel Xeon).", "melt, quench and vibrations of the glass with PET-MAD, 6 runs (106 atoms): 1,782 to 2,114 s each on 4 vCPUs (AMD EPYC).", "r²SCAN relaxation of the glass in the DFT code, 6 runs (106 atoms): 197 to 1,132 s each on 16 vCPUs (AMD EPYC, Intel Xeon).", "levels of the glass in the DFT code, once with HSE06 and twice with dielectric-dependent PBE0, 6 runs (106 atoms): 502 to 942 s each on 16 vCPUs (AMD EPYC, Intel Xeon).", "melt and quench of the insulator on the channel with PET-MAD, 10 runs (295 atoms): 1,401 to 2,539 s each on 16 vCPUs (AMD EPYC).", "r²SCAN relaxation of the stack in the DFT code, 10 runs (385 atoms): 489 to 1,904 s each on 16 vCPUs (AMD EPYC, Intel Xeon)."]}